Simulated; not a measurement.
{"formula": "PrMgSi2", "space_group": "I4_1/amd", "property": "electric field gradients and quadrupole couplings", "method": {"name": "r²SCAN", "program": "our DFT code", "known_error": "In our tests on 74 crystals, 83 quadrupole couplings of various elements lay typically 10% from the measured ones, and within 25% four times in five, though small ones can be far off."}, "notes": ["The gradients are for atoms at rest. Vzz is the tensor's principal value of largest size. A coupling is the size of eQVzz/h, for the isotope's tabulated quadrupole moment Q (Stone, IAEA, INDC(NDS)-0833, 2021). A site's number counts its element's sites in the structure's order.", "In our tests on five metals of lanthanides with 4f in the core, each relaxed in both codes, our DFT code's and VASP's gradients at atoms other than the lanthanide and Pt differed by up to a quarter, and small ones and their asymmetries by more.", "Any hyperfine field from the 4f moments of Pr is left out.", "The remaining notes are on the crystal's structure and ground state.", "Pr is calculated as trivalent, with its 4f electrons held in the core, so their moment and levels are left out. Its PAW file is pslibrary's, regenerated with an added f projector that was set by agreement with VASP."], "caution": "Some of these results are doubtful; see the notes after them.", "structure": {"origin_choice": 2, "cell": {"a": 4.289, "c": 36.731}, "sites": [["Pr", "8e", 0, 0.25, 0.2977], ["Mg", "8e", 0, 0.25, 0.1249], ["Si", "8e", 0, 0.25, 0.7641], ["Si", "8e", 0, 0.25, 0.8272]], "relaxed_in": "r²SCAN", "starting_structure": "a calculated one from the Materials Project"}, "values": {"sites": {"Pr": {"Vzz_1e21_V_per_m2": null}, "Mg": {"Vzz_1e21_V_per_m2": 0.38, "asymmetry": 0.4, "Vzz_axis": "at right angles to c", "isotope": "25Mg", "quadrupole_coupling_size_MHz": 1.85, "highest_NQR_line_MHz": 0.539}, "Si1": {"Vzz_1e21_V_per_m2": 2.54, "asymmetry": 0.12}, "Si2": {"Vzz_1e21_V_per_m2": 2.03, "asymmetry": 0.25}}}, "ground_state": {"method": "r²SCAN", "program": "our DFT code", "energy_above_hull_meV_per_atom": 0, "magnetic_order_without_4f_moments": "none"}, "notes_on_the_results": {"notes": ["In 10²¹ V/m², Vzz comes out as −0.97 (asymmetry 0.67) at Pr. That isn't given as a value, since the 4f electrons are frozen as a round shell, which leaves out their own gradient.", "At Si1 and Si2, a coarser mesh of k-points may change the gradient by up to a quarter, or by 0.04 × 10²¹ V/m² where it is small."]}, "run_times": {"this_property": ["Our DFT code, r²SCAN single point with electric field gradients (16 atoms, 675 k-points): 7 s on 16 vCPUs (AMD EPYC).", "Our DFT code, r²SCAN single point with electric field gradients (16 atoms, 256 k-points): 19 s on 4 vCPUs (AMD EPYC).", "Together these used 3.1 vCPU-minutes."]}}